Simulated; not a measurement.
{"series": "on α-cristobalite SiO₂(101) with 4.9 single silanols per nm²: first InMe₃ binds at O–H and loses Me as CH₄; and in this step H₂O replaces the grafted group's Me with OH, releasing CH₄, with or without a helper, whose own adsorption counts in energies from the gas", "what_changes": "the helping molecule", "about": "These values are gathered from the members' own records, and the series may have further members that aren't given here. A pair of members is compared in the methods that have both. The methods disagree on it if two put it in opposite orders, each by more than any stated margin, and it's otherwise too close to tell if one is within that margin. Signs are counted likewise. A percentage is null where the mean size is within the margin. Agreement between methods doesn't show that they're right.", "quantities": [{"quantity": "the barrier from the lowest earlier minimum on the surface to the saddle, in eV", "methods_and_checks": ["Plane-wave PAW DFT on slabs in the DFT code, with no zero-point terms. A learned potential proposed the structures, r²SCAN+rVV10 converged them, and any other method is a single point on those. This sort of step missed our check against measurements. Against 4 measured apparent activation energies, of silanes with silica's OH and of water with Al–CH₃, with zero-point terms added, r²SCAN+rVV10 was off by 0.27 eV on average (31% of their mean size), and too low in 2. On the same structures the error was 0.26 eV (30%) in HSE06-D3(BJ), 0.28 eV (33%) in rev-vdW-DF2, 0.48 eV (56%) in RPBE. Of 5 differences over 0.3 eV between those cases, r²SCAN+rVV10 had the right sign in 3, and was off by 0.45 eV (55%) on average. One reference was measured in supercritical CO₂, and one is our slope through two measured rates. No barrier of a metal precursor, or on a nitride, was checked. As a rough test of energies, one molecule's ligand exchanges in r²SCAN+rVV10 released this share of a whole cycle's measured heat, which includes the film's condensation: 72% for Al₂O₃. RPBE has no dispersion term, so can put a state that dispersion binds, as it does a large adsorbed molecule, far too high. The methods' agreement is therefore also counted without it. A value “on a cluster” is a hybrid's on the slab, corrected to the named method on a cluster that is cut from it, and so isn't independent of that hybrid's."], "members": [{"member": "none", "r²SCAN+rVV10": 1.11, "CCSD(T) on a cluster": 1.37, "HSE06-D3(BJ)": 1.27, "rev-vdW-DF2": 1.15, "RPBE": 1.21, "ωB97M-V": 1.3}, {"member": "one H₂O from the gas, which passes the proton on", "r²SCAN+rVV10": 1.33, "CCSD(T) on a cluster": 1.57, "HSE06-D3(BJ)": 1.42, "rev-vdW-DF2": 1.32, "RPBE": 1.29, "ωB97M-V": 1.51}], "agreement": {"margin": 0.03, "all methods but CCSD(T) on a cluster and RPBE": {"on_each_member's_sign": {"agree": 2, "disagree": 0}, "on_each_pair's_order": {"agree": 1, "disagree": 0}}, "all methods": {"on_each_member's_sign": {"agree": 2, "disagree": 0}, "on_each_pair's_order": {"agree": 1, "disagree": 0}}, "HSE06-D3(BJ) against r²SCAN+rVV10": {"on_each_member's_sign": {"agree": 2, "disagree": 0}, "on_each_pair's_order": {"agree": 1, "disagree": 0}, "mean_difference": 0.125, "mean_absolute_difference_as_percent_of_the_mean_size": 10.2, "mean_absolute_difference_in_changes_between_members_as_percent_of_their_mean_size": 31.8}, "rev-vdW-DF2 against r²SCAN+rVV10": {"on_each_member's_sign": {"agree": 2, "disagree": 0}, "on_each_pair's_order": {"agree": 1, "disagree": 0}, "mean_difference": 0.015, "mean_absolute_difference_as_percent_of_the_mean_size": 2.0, "mean_absolute_difference_in_changes_between_members_as_percent_of_their_mean_size": 22.7}, "ωB97M-V against r²SCAN+rVV10": {"on_each_member's_sign": {"agree": 2, "disagree": 0}, "on_each_pair's_order": {"agree": 1, "disagree": 0}, "mean_difference": 0.185, "mean_absolute_difference_as_percent_of_the_mean_size": 15.2, "mean_absolute_difference_in_changes_between_members_as_percent_of_their_mean_size": 4.5}, "CCSD(T) on a cluster against r²SCAN+rVV10": {"on_each_member's_sign": {"agree": 2, "disagree": 0}, "on_each_pair's_order": {"agree": 1, "disagree": 0}, "mean_difference": 0.25, "mean_absolute_difference_as_percent_of_the_mean_size": 20.5, "mean_absolute_difference_in_changes_between_members_as_percent_of_their_mean_size": 9.1}, "RPBE against r²SCAN+rVV10": {"on_each_member's_sign": {"agree": 2, "disagree": 0}, "on_each_pair's_order": {"agree": 1, "disagree": 0}, "mean_difference": 0.03, "mean_absolute_difference_as_percent_of_the_mean_size": 5.7, "mean_absolute_difference_in_changes_between_members_as_percent_of_their_mean_size": 63.6}}}, {"quantity": "the largest rise on the whole way from the reactants to the products, any desorption included, in eV", "methods_and_checks": ["Plane-wave PAW DFT on slabs in the DFT code, with no zero-point terms. A learned potential proposed the structures, r²SCAN+rVV10 converged them, and any other method is a single point on those. This sort of step missed our check against measurements. Against 4 measured apparent activation energies, of silanes with silica's OH and of water with Al–CH₃, with zero-point terms added, r²SCAN+rVV10 was off by 0.27 eV on average (31% of their mean size), and too low in 2. On the same structures the error was 0.26 eV (30%) in HSE06-D3(BJ), 0.28 eV (33%) in rev-vdW-DF2, 0.48 eV (56%) in RPBE. Of 5 differences over 0.3 eV between those cases, r²SCAN+rVV10 had the right sign in 3, and was off by 0.45 eV (55%) on average. One reference was measured in supercritical CO₂, and one is our slope through two measured rates. No barrier of a metal precursor, or on a nitride, was checked. As a rough test of energies, one molecule's ligand exchanges in r²SCAN+rVV10 released this share of a whole cycle's measured heat, which includes the film's condensation: 72% for Al₂O₃. RPBE has no dispersion term, so can put a state that dispersion binds, as it does a large adsorbed molecule, far too high. The methods' agreement is therefore also counted without it. A value “on a cluster” is a hybrid's on the slab, corrected to the named method on a cluster that is cut from it, and so isn't independent of that hybrid's."], "members": [{"member": "none", "r²SCAN+rVV10": 1.11, "CCSD(T) on a cluster": 1.37, "HSE06-D3(BJ)": 1.27, "rev-vdW-DF2": 1.15, "RPBE": 1.21, "ωB97M-V": 1.3}, {"member": "one H₂O from the gas, which passes the proton on", "r²SCAN+rVV10": 1.33, "CCSD(T) on a cluster": 1.57, "HSE06-D3(BJ)": 1.42, "rev-vdW-DF2": 1.32, "RPBE": 1.29, "ωB97M-V": 1.51}], "agreement": {"margin": 0.03, "all methods but CCSD(T) on a cluster and RPBE": {"on_each_member's_sign": {"agree": 2, "disagree": 0}, "on_each_pair's_order": {"agree": 1, "disagree": 0}}, "all methods": {"on_each_member's_sign": {"agree": 2, "disagree": 0}, "on_each_pair's_order": {"agree": 1, "disagree": 0}}, "HSE06-D3(BJ) against r²SCAN+rVV10": {"on_each_member's_sign": {"agree": 2, "disagree": 0}, "on_each_pair's_order": {"agree": 1, "disagree": 0}, "mean_difference": 0.125, "mean_absolute_difference_as_percent_of_the_mean_size": 10.2, "mean_absolute_difference_in_changes_between_members_as_percent_of_their_mean_size": 31.8}, "rev-vdW-DF2 against r²SCAN+rVV10": {"on_each_member's_sign": {"agree": 2, "disagree": 0}, "on_each_pair's_order": {"agree": 1, "disagree": 0}, "mean_difference": 0.015, "mean_absolute_difference_as_percent_of_the_mean_size": 2.0, "mean_absolute_difference_in_changes_between_members_as_percent_of_their_mean_size": 22.7}, "ωB97M-V against r²SCAN+rVV10": {"on_each_member's_sign": {"agree": 2, "disagree": 0}, "on_each_pair's_order": {"agree": 1, "disagree": 0}, "mean_difference": 0.185, "mean_absolute_difference_as_percent_of_the_mean_size": 15.2, "mean_absolute_difference_in_changes_between_members_as_percent_of_their_mean_size": 4.5}, "CCSD(T) on a cluster against r²SCAN+rVV10": {"on_each_member's_sign": {"agree": 2, "disagree": 0}, "on_each_pair's_order": {"agree": 1, "disagree": 0}, "mean_difference": 0.25, "mean_absolute_difference_as_percent_of_the_mean_size": 20.5, "mean_absolute_difference_in_changes_between_members_as_percent_of_their_mean_size": 9.1}, "RPBE against r²SCAN+rVV10": {"on_each_member's_sign": {"agree": 2, "disagree": 0}, "on_each_pair's_order": {"agree": 1, "disagree": 0}, "mean_difference": 0.03, "mean_absolute_difference_as_percent_of_the_mean_size": 5.7, "mean_absolute_difference_in_changes_between_members_as_percent_of_their_mean_size": 63.6}}}, {"quantity": "the saddle's energy from the gas, in eV", "methods_and_checks": ["Plane-wave PAW DFT on slabs in the DFT code, with no zero-point terms. A learned potential proposed the structures, r²SCAN+rVV10 converged them, and any other method is a single point on those. This sort of step missed our check against measurements. Against 4 measured apparent activation energies, of silanes with silica's OH and of water with Al–CH₃, with zero-point terms added, r²SCAN+rVV10 was off by 0.27 eV on average (31% of their mean size), and too low in 2. On the same structures the error was 0.26 eV (30%) in HSE06-D3(BJ), 0.28 eV (33%) in rev-vdW-DF2, 0.48 eV (56%) in RPBE. Of 5 differences over 0.3 eV between those cases, r²SCAN+rVV10 had the right sign in 3, and was off by 0.45 eV (55%) on average. One reference was measured in supercritical CO₂, and one is our slope through two measured rates. No barrier of a metal precursor, or on a nitride, was checked. As a rough test of energies, one molecule's ligand exchanges in r²SCAN+rVV10 released this share of a whole cycle's measured heat, which includes the film's condensation: 72% for Al₂O₃. RPBE has no dispersion term, so can put a state that dispersion binds, as it does a large adsorbed molecule, far too high. The methods' agreement is therefore also counted without it. A value “on a cluster” is a hybrid's on the slab, corrected to the named method on a cluster that is cut from it, and so isn't independent of that hybrid's."], "members": [{"member": "none", "r²SCAN+rVV10": 0.29, "CCSD(T) on a cluster": 0.64, "HSE06-D3(BJ)": 0.49, "rev-vdW-DF2": 0.45, "RPBE": 0.82, "ωB97M-V": 0.57}, {"member": "one H₂O from the gas, which passes the proton on", "r²SCAN+rVV10": -0.22, "CCSD(T) on a cluster": 0.18, "HSE06-D3(BJ)": -0.08, "rev-vdW-DF2": -0.11, "RPBE": 0.43, "ωB97M-V": 0.11}], "agreement": {"margin": 0.03, "all methods but CCSD(T) on a cluster and RPBE": {"on_each_member's_sign": {"agree": 1, "disagree": 1}, "on_each_pair's_order": {"agree": 1, "disagree": 0}}, "all methods": {"on_each_member's_sign": {"agree": 1, "disagree": 1}, "on_each_pair's_order": {"agree": 1, "disagree": 0}}, "HSE06-D3(BJ) against r²SCAN+rVV10": {"on_each_member's_sign": {"agree": 2, "disagree": 0}, "on_each_pair's_order": {"agree": 1, "disagree": 0}, "mean_difference": 0.17, "mean_absolute_difference_as_percent_of_the_mean_size": 66.7, "mean_absolute_difference_in_changes_between_members_as_percent_of_their_mean_size": 11.8}, "rev-vdW-DF2 against r²SCAN+rVV10": {"on_each_member's_sign": {"agree": 2, "disagree": 0}, "on_each_pair's_order": {"agree": 1, "disagree": 0}, "mean_difference": 0.135, "mean_absolute_difference_as_percent_of_the_mean_size": 52.9, "mean_absolute_difference_in_changes_between_members_as_percent_of_their_mean_size": 9.8}, "ωB97M-V against r²SCAN+rVV10": {"on_each_member's_sign": {"agree": 1, "disagree": 1}, "on_each_pair's_order": {"agree": 1, "disagree": 0}, "mean_difference": 0.305, "mean_absolute_difference_as_percent_of_the_mean_size": 119.6, "mean_absolute_difference_in_changes_between_members_as_percent_of_their_mean_size": 9.8}, "CCSD(T) on a cluster against r²SCAN+rVV10": {"on_each_member's_sign": {"agree": 1, "disagree": 1}, "on_each_pair's_order": {"agree": 1, "disagree": 0}, "mean_difference": 0.375, "mean_absolute_difference_as_percent_of_the_mean_size": 147.1, "mean_absolute_difference_in_changes_between_members_as_percent_of_their_mean_size": 9.8}, "RPBE against r²SCAN+rVV10": {"on_each_member's_sign": {"agree": 1, "disagree": 1}, "on_each_pair's_order": {"agree": 1, "disagree": 0}, "mean_difference": 0.59, "mean_absolute_difference_as_percent_of_the_mean_size": 231.4, "mean_absolute_difference_in_changes_between_members_as_percent_of_their_mean_size": 23.5}}}, {"quantity": "the adsorption energy, in eV", "methods_and_checks": ["Plane-wave PAW DFT on slabs in the DFT code, with no zero-point terms. A learned potential proposed the structures, r²SCAN+rVV10 converged them, and any other method is a single point on those. This sort of step missed our check against measurements. Against 4 measured apparent activation energies, of silanes with silica's OH and of water with Al–CH₃, with zero-point terms added, r²SCAN+rVV10 was off by 0.27 eV on average (31% of their mean size), and too low in 2. On the same structures the error was 0.26 eV (30%) in HSE06-D3(BJ), 0.28 eV (33%) in rev-vdW-DF2, 0.48 eV (56%) in RPBE. Of 5 differences over 0.3 eV between those cases, r²SCAN+rVV10 had the right sign in 3, and was off by 0.45 eV (55%) on average. One reference was measured in supercritical CO₂, and one is our slope through two measured rates. No barrier of a metal precursor, or on a nitride, was checked. As a rough test of energies, one molecule's ligand exchanges in r²SCAN+rVV10 released this share of a whole cycle's measured heat, which includes the film's condensation: 72% for Al₂O₃. RPBE has no dispersion term, so can put a state that dispersion binds, as it does a large adsorbed molecule, far too high. The methods' agreement is therefore also counted without it. A value “on a cluster” is a hybrid's on the slab, corrected to the named method on a cluster that is cut from it, and so isn't independent of that hybrid's."], "members": [{"member": "none", "r²SCAN+rVV10": -0.81, "CCSD(T) on a cluster": -0.73, "HSE06-D3(BJ)": -0.78, "rev-vdW-DF2": -0.7, "RPBE": -0.39, "ωB97M-V": -0.73}, {"member": "one H₂O from the gas, which passes the proton on", "note": "In its adsorbed state a bond of the surface's own has already changed.", "r²SCAN+rVV10": -1.56, "CCSD(T) on a cluster": -1.38, "HSE06-D3(BJ)": -1.5, "rev-vdW-DF2": -1.43, "RPBE": -0.86, "ωB97M-V": -1.4}], "agreement": {"margin": 0.03, "all methods but CCSD(T) on a cluster and RPBE": {"on_each_member's_sign": {"agree": 2, "disagree": 0}, "on_each_pair's_order": {"agree": 1, "disagree": 0}}, "all methods": {"on_each_member's_sign": {"agree": 2, "disagree": 0}, "on_each_pair's_order": {"agree": 1, "disagree": 0}}, "HSE06-D3(BJ) against r²SCAN+rVV10": {"on_each_member's_sign": {"agree": 2, "disagree": 0}, "on_each_pair's_order": {"agree": 1, "disagree": 0}, "mean_difference": 0.045, "mean_absolute_difference_as_percent_of_the_mean_size": 3.8, "mean_absolute_difference_in_changes_between_members_as_percent_of_their_mean_size": 4.0}, "rev-vdW-DF2 against r²SCAN+rVV10": {"on_each_member's_sign": {"agree": 2, "disagree": 0}, "on_each_pair's_order": {"agree": 1, "disagree": 0}, "mean_difference": 0.12, "mean_absolute_difference_as_percent_of_the_mean_size": 10.1, "mean_absolute_difference_in_changes_between_members_as_percent_of_their_mean_size": 2.7}, "ωB97M-V against r²SCAN+rVV10": {"on_each_member's_sign": {"agree": 2, "disagree": 0}, "on_each_pair's_order": {"agree": 1, "disagree": 0}, "mean_difference": 0.12, "mean_absolute_difference_as_percent_of_the_mean_size": 10.1, "mean_absolute_difference_in_changes_between_members_as_percent_of_their_mean_size": 10.7}, "CCSD(T) on a cluster against r²SCAN+rVV10": {"on_each_member's_sign": {"agree": 2, "disagree": 0}, "on_each_pair's_order": {"agree": 1, "disagree": 0}, "mean_difference": 0.13, "mean_absolute_difference_as_percent_of_the_mean_size": 11.0, "mean_absolute_difference_in_changes_between_members_as_percent_of_their_mean_size": 13.3}, "RPBE against r²SCAN+rVV10": {"on_each_member's_sign": {"agree": 2, "disagree": 0}, "on_each_pair's_order": {"agree": 1, "disagree": 0}, "mean_difference": 0.56, "mean_absolute_difference_as_percent_of_the_mean_size": 47.3, "mean_absolute_difference_in_changes_between_members_as_percent_of_their_mean_size": 37.3}}}, {"quantity": "the reaction energy, in eV", "methods_and_checks": ["Plane-wave PAW DFT on slabs in the DFT code, with no zero-point terms. A learned potential proposed the structures, r²SCAN+rVV10 converged them, and any other method is a single point on those. This sort of step missed our check against measurements. Against 4 measured apparent activation energies, of silanes with silica's OH and of water with Al–CH₃, with zero-point terms added, r²SCAN+rVV10 was off by 0.27 eV on average (31% of their mean size), and too low in 2. On the same structures the error was 0.26 eV (30%) in HSE06-D3(BJ), 0.28 eV (33%) in rev-vdW-DF2, 0.48 eV (56%) in RPBE. Of 5 differences over 0.3 eV between those cases, r²SCAN+rVV10 had the right sign in 3, and was off by 0.45 eV (55%) on average. One reference was measured in supercritical CO₂, and one is our slope through two measured rates. No barrier of a metal precursor, or on a nitride, was checked. As a rough test of energies, one molecule's ligand exchanges in r²SCAN+rVV10 released this share of a whole cycle's measured heat, which includes the film's condensation: 72% for Al₂O₃. RPBE has no dispersion term, so can put a state that dispersion binds, as it does a large adsorbed molecule, far too high. The methods' agreement is therefore also counted without it. A value “on a cluster” is a hybrid's on the slab, corrected to the named method on a cluster that is cut from it, and so isn't independent of that hybrid's."], "members": [{"member": "none", "r²SCAN+rVV10": -0.97, "CCSD(T) on a cluster": -0.91, "HSE06-D3(BJ)": -0.87, "rev-vdW-DF2": -0.88, "RPBE": -0.98, "ωB97M-V": -0.87}, {"member": "one H₂O from the gas, which passes the proton on", "r²SCAN+rVV10": -0.97, "HSE06-D3(BJ)": -0.87, "rev-vdW-DF2": -0.89, "RPBE": -0.98, "ωB97M-V": -0.87}], "agreement": {"margin": 0.03, "all methods but CCSD(T) on a cluster and RPBE": {"on_each_member's_sign": {"agree": 2, "disagree": 0}, "on_each_pair's_order": {"agree": 0, "disagree": 0, "too_close_to_tell": 1}}, "all methods": {"on_each_member's_sign": {"agree": 2, "disagree": 0}, "on_each_pair's_order": {"agree": 0, "disagree": 0, "too_close_to_tell": 1}}, "HSE06-D3(BJ) against r²SCAN+rVV10": {"on_each_member's_sign": {"agree": 2, "disagree": 0}, "on_each_pair's_order": {"agree": 0, "disagree": 0, "too_close_to_tell": 1}, "mean_difference": 0.1, "mean_absolute_difference_as_percent_of_the_mean_size": 10.3, "mean_absolute_difference_in_changes_between_members_as_percent_of_their_mean_size": null}, "rev-vdW-DF2 against r²SCAN+rVV10": {"on_each_member's_sign": {"agree": 2, "disagree": 0}, "on_each_pair's_order": {"agree": 0, "disagree": 0, "too_close_to_tell": 1}, "mean_difference": 0.085, "mean_absolute_difference_as_percent_of_the_mean_size": 8.8, "mean_absolute_difference_in_changes_between_members_as_percent_of_their_mean_size": null}, "ωB97M-V against r²SCAN+rVV10": {"on_each_member's_sign": {"agree": 2, "disagree": 0}, "on_each_pair's_order": {"agree": 0, "disagree": 0, "too_close_to_tell": 1}, "mean_difference": 0.1, "mean_absolute_difference_as_percent_of_the_mean_size": 10.3, "mean_absolute_difference_in_changes_between_members_as_percent_of_their_mean_size": null}, "RPBE against r²SCAN+rVV10": {"on_each_member's_sign": {"agree": 2, "disagree": 0}, "on_each_pair's_order": {"agree": 0, "disagree": 0, "too_close_to_tell": 1}, "mean_difference": -0.01, "mean_absolute_difference_as_percent_of_the_mean_size": 1.0, "mean_absolute_difference_in_changes_between_members_as_percent_of_their_mean_size": null}}}]}